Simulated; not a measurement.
{"formula": "CuTiSn2Se5", "space_group": "Cmc2_1", "property": "band gap", "method": {"name": "HSE06, without phonons or spin–orbit coupling, but for the values that name the coupling", "program": "dft", "known_error": "In our tests HSE06 closed several narrow gaps, of up to 0.3 eV, and an optical one of 0.75 eV. A zero can also be false where the real crystal has a lower symmetry."}, "notes": ["The calculation keeps the crystal's symmetry, so it could miss a gap that needs orbitals or charges to order, or atoms to pair."], "values": {"band_gap_eV": 0.0, "band_gap_with_spin_orbit_eV": 0.0}, "structure": {"cell": {"a": 3.774, "b": 17.276, "c": 12.824}, "sites": [["Cu", "4a", 0, 0.0847, 0], ["Ti", "4a", 0, 0.2934, 0.4331], ["Sn", "4a", 0, 0.382, 0.8001], ["Sn", "4a", 0, 0.4022, 0.1729], ["Se", "4a", 0, 0.02, 0.1649], ["Se", "4a", 0, 0.1389, 0.4462], ["Se", "4a", 0, 0.213, 0.0639], ["Se", "4a", 0, 0.2235, 0.7877], ["Se", "4a", 0, 0.4372, 0.3911]], "relaxed_in": "r²SCAN+rVV10", "starting_structure": "a calculated one from the Alexandria database"}, "ground_state": {"method": "r²SCAN+rVV10", "program": "dft", "energy_above_hull_meV_per_atom": 61, "band_gap_eV": 0.0, "band_gap_with_spin_orbit_eV": 0.0, "magnetic_order": "none"}, "notes_on_the_results": {"notes": ["When HSE06 is made self-consistent with spin–orbit coupling, there is still no gap."]}, "run_times": {"this_property": ["HSE06 single point with band energies (18 atoms, 81 k-points, bands at 12 k-points): 1.7 min on 32 vCPUs (Intel Xeon).", "HSE06 single point (18 atoms, 81 k-points): 1.8 min on 32 vCPUs (Intel Xeon).", "r²SCAN+SOC single point with band energies (18 atoms, 80 k-points, with a search for the band edges over many further k-points): 5.6 min on 16 vCPUs (Intel Xeon).", "HSE06+SOC single point with band energies (18 atoms, 81 k-points, bands at 5 k-points): 99 min on 8 vCPUs (Intel Xeon).", "r²SCAN single point (18 atoms, 24 k-points): 35 s on 4 vCPUs (Intel Xeon).", "r²SCAN single point (18 atoms, 240 k-points): 43 s on 16 vCPUs (Intel Xeon).", "r²SCAN single point with band energies (18 atoms, 135 k-points, bands at 122 k-points): 78 s on 16 vCPUs (Intel Xeon).", "Together these used 17 vCPU-hours."]}}